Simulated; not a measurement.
{"material": "A free film of θ (C2/m) Al2O3 with (001) faces, 5 layers of cations thick, at its crystal's own lattice, bare", "series": ["A free film of θ (C2/m) Al2O3 with (001) faces, at its crystal's own lattice, bare. What changes is the thickness."], "method": "Plane-wave PAW DFT in VASP 6.6.1, with static nuclei and a 600 eV cutoff, on a neutral periodic film of Al10O15 with 14 Å of vacuum and a dipole correction. It was cut from the crystal's r²SCAN+rVV10 structure (indexed on a cell of 11.771, 2.904 and 5.610 Å at 90.0°, 104.0° and 90.0°), with a face of 2.904 × 6.062 Å at 76.1°. Energies are on a 4×2 k-mesh that is shifted off Γ. Levels are on a 4×2 one with Γ, which can miss a band's edge, and so are HSE06's energies, as differences from r²SCAN+rVV10's. One-shot HSE06 is HSE06's energy and levels on r²SCAN+rVV10's orbitals, without self-consistency. There is no vibrational energy, substrate or electrode. The learned potential PET-MAD, with an electrostatic term of ours, relaxed 281 arrangements of a face on 1 cut between the layers of cations, with the inside held, and then 20 whole films. It also relaxed 4 starts made from the forms that like films take at another thickness or strain, in a smaller cell or in a like compound. This film comes from such a start. With steps from PET-MAD, r²SCAN+rVV10 relaxed 4 structures, and this is the lowest that keeps the phase. The others ended +0.07, +0.41 and +0.45 eV from it. No larger cell was searched, and no other phase unless this film or a like one fell into it. Every atom was free, with no symmetry. The other functionals' values are single points on that structure and on its crystal's. By our own marks, a film keeps its phase if at most a twentieth of its middle layers' bonds break, as few are new, and as vectors they lie within 0.35 Å of the crystal's on average. A bond that moves by over 1.2 Å counts as broken.", "known_errors": ["r²SCAN+rVV10's bare surface energies, as means over Wulff shapes, against 17 measured on oxides, nearly all by calorimetry on powders: 28% off on average (our mark is 25%), and 7 are too large in size; the changes between them are 79% off (mark 50%), and 37 of 49 go the right way. This missed our marks. The measurements disagree too: monoclinic ZrO2 has 3.45 J/m² by its heat of solution (Radha et al., 2009), and 1.93 by that of adsorbing water (Drazin and Castro, 2015).", "r²SCAN+rVV10's shifts of the outer atoms, against 18 from diffraction on TiO2, Al2O3, MgO and ZnO: 64% off on average (our mark is 40%), and 12 are too large in size; 16 of 18 have the right sign. This missed our marks.", "The crystals' ionisation energies in HSE06, one-shot or self-consistent, against 9 from photoemission on oxides and GaN: 7% off on average (our mark is 10%), and 3 are too large in size; the changes between them are 71% off (mark 50%), and 24 of 27 go the right way. This missed our marks.", "A search with twice the effort, from another seed, found a lower form, by over 0.02 J/m², in 0 of 40 bare films that keep their phase. The largest gain was 0.00 J/m², or 0% of their mean surface energy.", "The records give the forms so found, but a film with no such start may have missed as much.", "In PBEsol, Quantum ESPRESSO's energies for each area differ from VASP's by 1.1% on average, in 82 of our bare films.", "On average over the 27 of our bare Al2O3 films that had both, one-shot HSE06 differs from self-consistent HSE06 by 0.2% in the energy for each area, +0.06 eV (+0.8%) in the ionisation energy and -0.01 eV (-0.2%) in the gap."], "thickness_at_the_crystal's_density_nm": 1.36, "r²SCAN+rVV10_phase": "Of the 17 bonds that its middle has as cut, it has broken 0, and it has made 0 new. As vectors they lie 0.10 Å from the crystal's. The coordination there is 4.9. So it keeps its phase.", "energies": {"about": "The film's energy over that of its crystal, for the area of its two faces, so it's their mean.", "surface_energy_J_per_m2": {"r²SCAN+rVV10": 2.148, "r²SCAN": 1.924, "PBEsol": 1.825, "LDA": 2.053, "one-shot HSE06": 1.763, "HSE06": 1.759, "spread_as_percent_of_the_main_value": 18}, "the_compound's_usual_phase": "α (corundum, R-3c)", "the_film's_energy_over_that_phase's_crystal_meV_per_cation": {"r²SCAN+rVV10": 535.1, "r²SCAN": 465.0, "PBEsol": 484.0, "LDA": 565.7, "one-shot HSE06": 421.3, "HSE06": 420.1}, "its_own_crystal's_part_of_that_meV_per_cation": {"r²SCAN+rVV10": 76.9, "r²SCAN": 54.6, "PBEsol": 94.7, "LDA": 127.8, "one-shot HSE06": 45.1, "HSE06": 44.9}}, "r²SCAN+rVV10_stress": {"about": "The film's stress beyond its crystal's, as the mean of its two faces. It's positive where a face would shrink, and x is along the cell's first axis.", "surface_stress_N_per_m": {"xx": -3.28, "yy": 3.1, "xy": 0.0}}, "levels_eV": {"the_top's_vacuum_over_the_bottom's": {"r²SCAN+rVV10": -1.77, "r²SCAN": -1.78, "PBEsol": -1.66, "LDA": -1.66, "HSE06": -1.81}, "about_the_edges": "Against the vacuum beside each face. The film's own edges are its last filled and first empty levels, wherever in the film they lie. The crystal's edges are those of the bulk, placed by the mean potential at the middle layers' cations, so they leave out surface states and confinement.", "the_film's_own_edges": {"r²SCAN+rVV10": {"top": {"ionisation_energy": 6.85, "electron_affinity": 3.19}, "bottom": {"ionisation_energy": 8.61, "electron_affinity": 4.96}, "gap": 3.66}, "one-shot HSE06": {"top": {"ionisation_energy": 7.7, "electron_affinity": 3.03}, "bottom": {"ionisation_energy": 9.47, "electron_affinity": 4.8}, "gap": 4.67}, "HSE06": {"top": {"ionisation_energy": 7.64, "electron_affinity": 2.95}, "bottom": {"ionisation_energy": 9.45, "electron_affinity": 4.75}, "gap": 4.7}}, "the_crystal's_edges": {"r²SCAN+rVV10": {"top": {"ionisation_energy": 8.36, "electron_affinity": 2.8}, "bottom": {"ionisation_energy": 10.13, "electron_affinity": 4.57}, "gap": 5.56}, "one-shot HSE06": {"top": {"ionisation_energy": 9.2, "electron_affinity": 2.64}, "bottom": {"ionisation_energy": 10.97, "electron_affinity": 4.4}, "gap": 6.57}, "HSE06": {"top": {"ionisation_energy": 9.15, "electron_affinity": 2.54}, "bottom": {"ionisation_energy": 10.96, "electron_affinity": 4.35}, "gap": 6.61}}}, "r²SCAN+rVV10_structure": {"about": "Coordinations are Hoppe's effective ones, with their weighted bond lengths. An anion's charge is Bader's, with its hydrogens'. A face's anions are those down to 1.2 Å under its outer layer of cations.", "space_group_within_0.05_A": "Cm", "its_cut_leaves_two_like_faces": false, "the_crystal": {"coordination": 4.9, "bond_A": 1.85, "bader_charge_e": 2.5, "anions": ["4 O on 3 cations at 1.81 Å, -1.66 e", "2 O on 4 cations at 1.93 Å, -1.68 e"]}, "layers_of_cations_from_the_top": {"coordination": [3.9, 4.7, 4.9, 4.9, 4.0], "bond_A": [1.777, 1.831, 1.846, 1.839, 1.839], "bader_charge_e": [2.48, 2.5, 2.5, 2.5, 2.49]}, "spacings_between_them_A": [2.834, 2.574, 2.883, 2.634], "their_changes_from_the_crystal's_percent": [-0.1, -1.2, 1.6, 1.1], "each_face's_anions_and_any_foreign_ones_inside": {"top": ["1 O on 2 cations at 1.71 Å, -1.61 e", "2 O on 3 cations at 1.79 Å, -1.68 e"], "bottom": ["1 O on 2 cations at 1.66 Å, -1.61 e", "1 O on 3 cations at 1.86 Å, -1.66 e", "1 O on 4 cations at 1.98 Å, -1.68 e"]}, "cell_A": [[2.904, 0.0, 0.0], [1.452, 5.886, 0.0], [0.0, 0.0, 27.1]], "fractional_positions": {"O": "0.0723 0.8548 0.7412; 0.7895 0.4205 0.7228; 0.4487 0.1020 0.6751; 0.1725 0.6545 0.6432; 0.8409 0.3177 0.6047; 0.5357 0.9277 0.5739; 0.2010 0.5972 0.5461; 0.8932 0.2126 0.5120; 0.5695 0.8600 0.4809; 0.2957 0.4076 0.4365; 0.9635 0.0720 0.3978; 0.6516 0.6956 0.3814; 0.3024 0.3940 0.3413; 0.5657 0.8674 0.3029; 0.8781 0.2425 0.2588", "Al": "0.9447 0.1100 0.7119; 0.1997 0.6001 0.7105; 0.4166 0.1662 0.6131; 0.6862 0.6270 0.6002; 0.0494 0.9003 0.5230; 0.3127 0.3735 0.5002; 0.5309 0.9371 0.4189; 0.8053 0.3884 0.3916; 0.1392 0.7204 0.3312; 0.4123 0.1742 0.2849"}}, "run_times": ["a crystal's r²SCAN+rVV10 relaxation in VASP, with steps from PET-MAD (10 atoms): 394 s on 16 vCPUs (Intel Xeon).", "a search of the faces with the learned potential PET-MAD, 2 runs (25 atoms): 166 to 205 s each on 16 vCPUs (AMD EPYC).", "a film's r²SCAN+rVV10 relaxation in VASP, with steps from PET-MAD, 4 runs (25 atoms): 212 to 527 s each on 16 vCPUs (AMD EPYC, Intel Xeon).", "relaxations with the learned potential PET-MAD (25 atoms): 26 s on 8 vCPUs (AMD EPYC).", "a film's single points in VASP, in r²SCAN+rVV10, r²SCAN, PBEsol and the LDA, with Bader's charges by critic2 (25 atoms): 233 s on 16 vCPUs (Intel Xeon).", "a film's one-shot HSE06 single point in VASP, after one in r²SCAN+rVV10 (25 atoms): 156 s on 16 vCPUs (Intel Xeon).", "a film's HSE06 single point in VASP, after one in r²SCAN+rVV10 (25 atoms): 536 s on 16 vCPUs (Intel Xeon).", "a crystal's single points in VASP, in r²SCAN+rVV10, r²SCAN, PBEsol and the LDA, with Bader's charges by critic2, 2 runs (10 atoms): 143 to 185 s each on 8 vCPUs (AMD EPYC).", "a crystal's one-shot HSE06 single point in VASP, after one in r²SCAN+rVV10, 3 runs (10 atoms): 70 to 212 s each on 8 vCPUs (AMD EPYC).", "a crystal's HSE06 single point in VASP, after one in r²SCAN+rVV10 (10 atoms): 370 s on 16 vCPUs (AMD EPYC).", "a crystal's single points in VASP, in r²SCAN+rVV10, r²SCAN, PBEsol and the LDA, with Bader's charges by critic2 (10 atoms): 132 s on 16 vCPUs (AMD EPYC).", "a crystal's HSE06 single point in VASP, after one in r²SCAN+rVV10, 2 runs (10 atoms): 512 to 780 s each on 32 vCPUs (AMD EPYC).", "a crystal's r²SCAN+rVV10 relaxation in VASP, with steps from PET-MAD (10 atoms): 409 s on 8 vCPUs (AMD EPYC)."]}